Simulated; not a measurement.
{"formula": "Sr2HgF6", "space_group": "Immm", "property": "band gap", "method": {"name": "HSE06, without phonons or spin–orbit coupling, but for the values that name the coupling", "program": "dft"}, "notes": ["The change that spin–orbit coupling makes to the gap is from HSE06 made self-consistent with it.", "Coordinates of k are in the reciprocal axes of the conventional cell."], "structure": {"cell": {"a": 4.045, "b": 5.708, "c": 12.101}, "sites": [["Sr", "4i", 0, 0, 0.3347], ["Hg", "2a", 0, 0, 0], ["F", "4h", 0, 0.2587, 0.5], ["F", "8l", 0, 0.2456, 0.1634]], "relaxed_in": "r²SCAN", "starting_structure": "a calculated one from the Alexandria database"}, "values": {"band_gap_eV": 5.04, "gap_type": "indirect, but nearly direct", "valence_top_at": "zone-boundary point k = (0, 0, 1)", "conduction_bottom_at": "Γ", "least_direct_gap_eV": 5.05, "least_direct_gap_at": "Γ", "band_gap_with_spin_orbit_eV": 4.87, "least_direct_gap_with_spin_orbit_eV": 4.9}, "ground_state": {"method": "r²SCAN", "program": "dft", "energy_above_hull_meV_per_atom": 7, "band_gap_eV": 3.65, "band_gap_with_spin_orbit_eV": 3.47, "magnetic_order": "none"}, "notes_on_the_results": {"on_the_method": {"known_error": "In our tests on ten ionic halides to which it gave 4 to 6 eV, HSE06 was 1.1 to 2.6 eV narrower than the measured band gap."}}, "run_times": {"this_property": ["HSE06 single point with band energies (9 atoms, 48 k-points, bands at 3 k-points): 7 s on 16 vCPUs (AMD EPYC).", "HSE06 single point (9 atoms, 32 k-points): 7 s on 16 vCPUs (AMD EPYC).", "HSE06+SOC single point (9 atoms, 32 k-points): 26 s on 16 vCPUs (AMD EPYC).", "Together these used 11 vCPU-minutes."]}}